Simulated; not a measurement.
{"formula": "CaMg2Ag2", "space_group": "I4/mmm", "property": "orbital make-up of the electronic states", "method": {"name": "r²SCAN, with Löwdin's projections of the states", "program": "our DFT code", "known_error": "In our tests on 61 crystals, our DFT code and VASP agreed within 0.05 eV on a centre and 1 point on a share nine times in ten, but another choice of orbitals often changes a share by 10 to 60% of itself, and typically moves a centre by 0.1 eV, or by 0.3 for an early metal's d and 0.7 for a metal's p."}, "notes": ["Our DFT code projects the states on free atoms' orbitals, made orthogonal by Löwdin's method, and our own script averages over energy, so counts and shares are approximate.", "A shell's centre is the mean energy of the middle 80% of its filled states, over all its element's atoms, and its marks are the means around their 10% and 90% points. Its count includes its share of the bonds, so a formally empty shell has one too.", "Energies are from the Fermi level, and states are counted down to −12 eV. A shell may have gaps between its marks, so its centre is a mean and needn't be a level. Weight in a distant band can pull a mark far out, and the centre too.", "Densities of states are of both spins, and are converged to about 5%, except beside narrow peaks and in dips. Those at the Fermi level are averaged over about 0.1 eV, so beside a steep edge they take in its tail.", "The empty d shell of Ca is projected on for the shares, and not for the counts.", "The d shell of Ca is wide enough to take in part of the neighbours' states, so its weight at the Fermi level can be too high."], "caution": "Some of these results are doubtful; see the notes after them.", "values": {"filled_shells": {"Ag 4d": {"electrons_per_atom": 9.9, "centre_eV": -5.26, "lower_mark_eV": -5.8, "upper_mark_eV": -4.7}}, "states_at_the_fermi_level_per_eV_per_atom": 0.46, "mean_states_per_eV_per_atom_in_ranges_from_the_fermi_level": {"−1.5 to 0 eV": 0.37, "−0.3 to 0 eV": 0.41, "0 to 0.3 eV": 0.5, "0 to 1.5 eV": 0.52}, "shares_at_the_fermi_level_percent": {"Ca 3d": 25, "Ag 4d": 3, "the rest": 72}, "states_at_the_fermi_level_per_eV_per_atom_of_its_element": {"Ca 3d": 0.57, "Ag 4d": 0.031}}, "structure": {"cell": {"a": 4.307, "c": 12.537}, "sites": [["Ca", "2a", 0, 0, 0], ["Mg", "4d", 0, 0.5, 0.25], ["Ag", "4e", 0, 0, 0.3919]], "relaxed_in": "r²SCAN", "starting_structure": "a calculated one from the Alexandria database"}, "ground_state": {"method": "r²SCAN", "program": "our DFT code", "energy_above_hull_meV_per_atom": 45, "magnetic_order": "none"}, "notes_on_the_results": {"notes": ["Within 1.5 eV of the Fermi level the density of states, per eV and atom and averaged over about 0.1 eV, is highest (0.56) at +1.25 eV. Within 1.5 eV of the Fermi level it is lowest (0.32) at −1.30 eV.", "The rest of the states lies in shells that aren't named, such as most elements' outer s, or in no orbital, as between the atoms. At the Fermi level it is so large that the named shells are a poor description. Most metals' empty p shells aren't projected on, so their neighbours' counts and shares take in part of that weight."]}, "run_times": {"this_property": ["Our DFT code, r²SCAN single point with density of states, 2 runs (5 atoms, 9×9×9 k-mesh, 16×16×16 k-mesh for the density of states): 32 to 33 s each on 4 vCPUs (AMD EPYC).", "Of these, the runs added for the analysis of the shells (methods run: r²SCAN) used 2.1 vCPU-minutes.", "Of these, the runs added for the analysis of the Fermi level (methods run: r²SCAN) used 2.2 vCPU-minutes.", "A calculation may also rest on runs that weren't added for it."]}}